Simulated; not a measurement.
{"formula": "EuZn2Sb2", "space_group": "P-3m1", "property": "Mössbauer parameters", "of": {"nucleus": "151Eu"}, "method": {"name": "r²SCAN+rVV10", "program": "dft", "known_error": "In our tests its isomer shifts missed 26 measured ones by 1.3 mm/s on average, of a range of 14."}, "notes": ["The parameters are for atoms at rest. Velocities are for the γ ray of 21.54 keV. The coupling is eQVzz, for the ground level's tabulated quadrupole moment Q of +903 mb (Stone, IAEA, INDC(NDS)-0833, 2021).", "The isomer shift is against EuF₃, from the density at the nucleus by a straight line that is fitted to the measured shifts of 26 sites. It spreads the shifts of Eu(II) about half as widely again as they are measured. For Eu(III) it has held only in oxides and a fluoride. Beside Cl and Br, r²SCAN left that ion partly divalent, and its shift 4 mm/s too low. We haven't compared this nucleus's calculated couplings with measured ones.", "Spin–orbit coupling is left out, which can move the gradients at and beside Eu and Sb. In our tests it moved some heavy elements' by next to nothing, and Bi's in Bi₂Se₃ by over half.", "The gradients are those of the magnetic state, whose order, uneven filling of the orbitals or slight distortion can give a site a gradient or an asymmetry that the structure's symmetry forbids.", "In a metal, Eu that is really trivalent or of intermediate valence can come out too nearly divalent, with a shift that is several mm/s too low.", "The remaining notes are on the crystal's structure and ground state.", "r²SCAN can make the volume of a compound of divalent Eu 5% too small."], "caution": "The crystal's structure or ground state is in some doubt; see the notes after the results.", "values": {"sites": {"Eu": {"isomer_shift_mm_per_s": -11.3, "quadrupole_coupling_mm_per_s": 1.33, "Vzz_1e21_V_per_m2": 1.05, "asymmetry": 0, "Vzz_axis": "along c"}}}, "structure": {"cell": {"a": 4.486, "c": 7.425}, "sites": [["Eu", "1a", 0, 0, 0], ["Zn", "2d", "1/3", "2/3", 0.3622], ["Sb", "2d", "1/3", "2/3", 0.7348]], "relaxed_in": "r²SCAN+rVV10", "starting_structure": "a calculated one from the Materials Project"}, "ground_state": {"method": "r²SCAN+rVV10", "program": "dft", "energy_above_hull_meV_per_atom": 0, "magnetic_order": "ferromagnetic", "kind_of_order_is_decided_in_this_method": false}, "notes_on_the_results": {"notes": ["No hyperfine field is given, since in our tests at Eu and Gd its contact part was 3 to 8 times the whole measured field.", "The remaining notes are on the crystal's structure and ground state.", "Learned potentials relaxed some other structures of this formula and put them higher, and DFT didn't calculate them, so one may still be lower.", "The magnetic order is undecided, since the lowest states are too close to rank with confidence.", "r²SCAN puts europium's filled 4f states too high, which often closes a gap, and then makes its magnetic order unreliable. In that functional the crystal's electrons nearly fill whole bands, so the real one may well be a semiconductor.", "Spin–orbit coupling takes the ground state's density of states at the Fermi level from 0.12 to 0.18 per eV per atom.", "r²SCAN+rVV10 can choose the wrong magnetic order in a metal."]}, "run_times": {"this_property": ["r²SCAN+rVV10 single point with electric field gradients, 2 runs (5 atoms, spin-polarised): 22 s (3,564 k-points) and 22 s (1,728 k-points) on 16 vCPUs (AMD EPYC)."]}}